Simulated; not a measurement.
{"formula": "TlCuMnTeSe2", "space_group": "P2_1/m", "property": "band gap", "method": {"name": "HSE06, without phonons or spin–orbit coupling", "program": "dft", "known_error": "In our tests HSE06 left no gap in two magnets that are measured to have one of about 1 eV or more."}, "notes": ["The calculation keeps the crystal's symmetry, so it could miss a gap that needs orbitals or charges to order, or atoms to pair.", "The remaining notes are on the crystal's structure and ground state.", "Without a U, r²SCAN can turn an insulating sulfide or selenide with moments into a metal, as r²SCAN did GaV₄S₈ in our tests, though most such metals had no gap in HSE06 either.", "r²SCAN can give a metal moments that are too large, or that the real one lacks, and can choose the wrong order."], "structure": {"cell": {"a": 8.336, "b": 3.895, "c": 9.591, "beta": 111.52}, "sites": [["Tl", "2e", 0.2276, 0.25, 0.2087], ["Cu", "2e", 0.4257, 0.25, 0.9109], ["Mn", "2e", 0.8234, 0.25, 0.35], ["Te", "2e", 0.4026, 0.25, 0.6311], ["Se", "2e", 0.7377, 0.25, 0.0683], ["Se", "2e", 0.9662, 0.25, 0.6327]], "relaxed_in": "r²SCAN", "starting_structure": "a calculated one from the Open Quantum Materials Database"}, "values": {"band_gap_eV": 0.0}, "ground_state": {"method": "r²SCAN", "program": "dft", "energy_above_hull_meV_per_atom": 52, "band_gap_eV": 0.0, "band_gap_with_spin_orbit_eV": 0.0, "magnetic_order": "ferromagnetic"}, "notes_on_the_results": {"notes": ["It isn't counted as a half-metal in HSE06: the minority spin has a gap of 1.76 eV, but the Fermi level lies at or beyond its lower edge."]}, "run_times": {"this_property": ["HSE06 single point with band energies (12 atoms, 70 k-points, bands at 13 k-points, spin-polarised): 3.2 min on 16 vCPUs (Intel Xeon).", "HSE06 single point with band energies (12 atoms, 70 k-points, bands at 13 k-points, spin-polarised): 2.5 min on 32 vCPUs (Intel Xeon).", "PBEsol+U single point, 2 runs (12 atoms, 12 k-points, spin-polarised): 8 to 9 s each on 4 vCPUs (Intel Xeon).", "PBEsol+U search for the lowest filling of the orbitals (12 atoms, 12 k-points, spin-polarised, light settings): 15 s on 4 vCPUs (Intel Xeon).", "Together these used 2.2 vCPU-hours."]}}